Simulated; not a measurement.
{"formula": "(HCl)(HI)", "space_group": "Cm", "property": "orbital make-up of the electronic states", "method": {"name": "r²SCAN+rVV10, with Löwdin's projections of the states", "program": "our DFT code", "known_error": "In our tests on 61 crystals, our DFT code and VASP agreed within 0.05 eV on a centre and 1 point on a share nine times in ten, but another choice of orbitals often changes a share by 10 to 60% of itself, and typically moves a centre by 0.1 eV, or by 0.3 for an early metal's d and 0.7 for a metal's p."}, "notes": ["Our DFT code projects the states on free atoms' orbitals, made orthogonal by Löwdin's method, and our own script averages over energy, so counts and shares are approximate.", "A shell's centre is the mean energy of the middle 80% of its filled states, over all its element's atoms, and its marks are the means around their 10% and 90% points. Its count includes its share of the bonds, so a formally empty shell has one too.", "Energies are from the valence-band top, and states are counted down to −12 eV, or −17 for I 5p and Cl 3p. A shell may have gaps between its marks, so its centre is a mean and needn't be a level. Weight in a distant band can pull a mark far out, and the centre too.", "The shares of the highest filled and the lowest empty state are means over any states that are degenerate with them. Those within 0.3 eV can differ, since a flatter band nearby can outweigh that state.", "The rest of the states lies in shells that aren't named, such as most elements' outer s, or in no orbital, as between the atoms.", "These states are calculated without spin–orbit coupling, which would split I 5p.", "The remaining notes are on the crystal's structure and ground state.", "In a crystal of molecules, the gap in r²SCAN+rVV10 was typically 35 to 45% narrower than by G₀W₀ in our tests.", "With spin–orbit coupling a gap in r²SCAN+rVV10 is usually too narrow, so it needn't be nearer the real one than the gap without."], "structure": {"cell": {"a": 5.521, "b": 6.43, "c": 5.378, "beta": 89.85}, "sites": [["H", "2a", 0, 0, 0], ["H", "2a", 0.1379, 0, 0.4746], ["I", "2a", 0.3502, 0, 0.6849], ["Cl", "2a", 0.8255, 0, 0.165]], "relaxed_in": "r²SCAN+rVV10", "starting_structure": "a calculated one from the Alexandria database"}, "values": {"filled_shells": {"H 1s": {"electrons_per_atom": 0.5, "centre_eV": -5.04, "lower_mark_eV": -6.0, "upper_mark_eV": -3.7}, "I 5p": {"electrons_per_atom": 5.1, "centre_eV": -1.55, "lower_mark_eV": -4.5, "upper_mark_eV": -0.4}, "Cl 3p": {"electrons_per_atom": 5.3, "centre_eV": -3.03, "lower_mark_eV": -6.0, "upper_mark_eV": -1.8}}, "shares_within_0.3_eV_of_the_valence_band_top_percent": {"I 5p": 98, "Cl 3p": 2}, "shares_within_0.3_eV_of_the_conduction_band_bottom_percent": {"H 1s": 45, "I 5p": 34, "Cl 3p": 3, "the rest": 19}, "shares_of_the_highest_filled_state_percent": {"I 5p": 98, "Cl 3p": 2}, "shares_of_the_lowest_empty_state_percent": {"H 1s": 45, "I 5p": 34, "Cl 3p": 3, "the rest": 19}}, "ground_state": {"method": "r²SCAN+rVV10", "program": "our DFT code", "energy_above_hull_meV_per_atom": 19, "magnetic_order": "none"}, "run_times": {"this_property": ["Our DFT code, r²SCAN+rVV10 single point with density of states (4 atoms, 180 k-points, 1,859-point k-mesh for the density of states): 13 s on 16 vCPUs (Intel Xeon)."]}}